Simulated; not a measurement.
{"film": "amorphous In–Ga oxide (In:Ga = 2:1)", "defect": "one H in an oxygen vacancy", "method": "Plane-wave PAW DFT in VASP 6.6.1, with the potentials In_d, Ga_d_GW, Zn, O and H, at 450 eV, in a periodic amorphous cell of about 72 metal atoms, made self-consistent at the one k-point (¼, ¼, ¼). Each run begins with a rough one in PBEsol, which in a charged cell gives a BRMIX warning, as it starts from neutral atoms. Every run is a single point at a structure that r²SCAN relaxed in our DFT code, in a cell that a learned potential had quenched. A defect's structure is a minimum from a search about one site. It needn't be the lowest there, nor its charge the stable one. The cell has one defect for about 100 O, and a uniform background cancels any charge. Its O are matched to the perfect film's by the least movement, which also names any vacant site, and a distance from the defect is from the nearest of that site and its H. r²SCAN and LAK are meta-GGAs, and HSE06 is a screened hybrid. A quadrupole coupling, as NMR sees it, is C_Q = eQV_zz/h, where V_zz is the largest principal value in size of the electric field gradient at the nucleus, with the atoms at rest and no spin. η is that tensor's asymmetry, from 0 to 1, and near 1 the sign of C_Q means little. Q is 2.85783 for ²H, −25.58 for ¹⁷O, 772 for ¹¹⁵In, 107 for ⁷¹Ga and 122 for ⁶⁷Zn, in mb (Pyykkö, Mol. Phys. 116, 1328, 2018), the last good to 8%. The cores are frozen, so their polarisation is left out. The atoms described are any H, any hydroxyl's O, the nearest metal to any H on metal and, where electrons are trapped, the nearby metal or pair of metals whose spheres gain most s electrons in r²SCAN. Beside an H, those must also match the metals that hold the electrons in our DFT code. If that leaves no O or no metal, the most changed one is added, which is that within 4 Å whose 1s level the defect moves most, up or down. In, Ga and Zn count as bonded to O within 2.65, 2.35 and 2.5 Å, and to H within 2.45, 2.2 and 2.25, and H to O within 1.3.", "film's_making": "The film is modelled by 8 cubic, periodic and stoichiometric cells of 180 atoms, with no surface and no hydrogen of their own. A learned potential cooled each from a melt, at 10 K/ps from 1,900 to 700 K, at no pressure. r²SCAN relaxed the cells to zero pressure, though a cube keeps a shear stress of about 1 GPa, and aged them: it put a vacancy (neutral, and +2) or a proton at each O, or a hydride beside each metal atom, relaxed, undid that and relaxed again, and kept any form that was over 0.04 eV lower with no O–O or metal–metal bond. A wider search can still find lower ones. A sputtered or ALD film isn't made so, and its structure may differ.", "known_errors": "Against PySCF's r²SCAN with all electrons in 11 small molecules, the gradients at In, Ga and Zn were on average 10 to 12% too small with the usual potentials, and 2 to 4% with semicore ones, which free the next s and p shells. With either they were about 4% too small at O, and 3% too large at H. In four cells of amorphous InGaZnO₄, semicore potentials raised In's by 10%, Ga's by 9% and Zn's by 4%. No value here is corrected for that. In five defects' cells with the usual potentials, a cutoff of 600 eV or four k-points moved an element's in r²SCAN by under 1% on average. No larger cell was tried, and no second code has repeated a film.", "lab_check": "Against seven measured couplings of Zn, Ga and O in crystalline oxides and hydroxides, r²SCAN's median miss was 20%, which misses our bar of 15%, LAK's 20% and HSE06's 18%. r²SCAN's were 20 to 26% too small at three Ga, 43% at the one Zn, and up to 17% too large at three O. With semicore potentials, which we tried afterwards, its median miss was 18%. We found none at In or H, or in a film.", "series": "Quadrupole couplings: single H atoms in oxygen vacancies in amorphous In–Ga oxide (In:Ga = 2:1)", "cell": {"name": "cell 6, site 78", "atoms_with_no_defect": "In48 Ga24 O108", "side_Å": 13.28, "film's_density_g/cm³": 6.44}, "charge": "+1", "hydrogen_is": "H on metal", "metals_about_the_vacant_site_in_the_perfect_film": "In4", "atoms_within_4_Å_of_the_defect_or_described_below,_by_their_numbers_in_this_cell,_xyz_in_Å": "the vacant site: 0.34 -0.01 -0.12; H 179: 0.00 0.00 0.00; In 13: -0.85 -0.95 1.47; In 9: -0.99 1.69 -0.22; In 24: 1.51 -2.06 -1.03; O 133: 0.69 -2.33 0.90; O 153: 0.49 2.05 -1.64; In 15: 2.38 1.42 -0.71; O 130: 2.49 -0.39 -1.72; O 100: -2.10 0.86 1.51; O 115: 0.45 0.44 2.87; O 112: 2.93 0.54 1.17; O 131: -2.62 0.82 -1.33; O 166: -2.39 -2.21 0.85; O 108: -0.23 3.18 1.26; O 79: -1.62 -2.01 -2.27; Ga 50: -2.32 -0.33 -2.73; Ga 49: 2.20 1.04 2.80; In 5: -0.98 2.09 3.08; In 12: 0.66 1.57 -3.73; O 159: -1.03 0.30 -3.86", "nuclei": [{"nucleus": "²H of atom 179", "is": "an H on metal", "neighbours_(and_how_many_O_each_metal_has)": "In at 1.95 Å (5 O), In at 1.97 Å (5 O); nearest O at 2.59 and 2.67 Å", "C_Q_MHz": {"r²SCAN": -0.031, "LAK": -0.033, "HSE06": -0.032}, "η": {"r²SCAN": 0.85, "LAK": 0.85, "HSE06": 0.85}}, {"nucleus": "¹⁷O of atom 130", "is": "the most changed O within 4 Å", "neighbours_(and_how_many_O_each_metal_has)": "Ga at 1.88 Å (4 O), In at 2.06 Å (4 O), In at 2.08 Å (5 O)", "from_the_defect_Å": 2.71, "in_the_perfect_film": "Ga at 1.84 Å (4 O), In at 2.07 Å (6 O), In at 2.08 Å (5 O)", "moved_from_there_Å": 0.19, "in_the_perfect_film_in_r²SCAN": {"C_Q_MHz": 5.19, "η": 0.64}, "C_Q_MHz": {"r²SCAN": 6.04, "LAK": 5.55, "HSE06": 6.29}, "η": {"r²SCAN": 0.4, "LAK": 0.45, "HSE06": 0.38}}, {"nucleus": "¹¹⁵In of atom 13", "is": "the nearest metal to an H on metal", "neighbours": "O at 2.09, 2.14, 2.17, 2.20 and 2.36 Å; H at 1.95 Å; nearest metal Ga at 3.06 Å", "from_the_defect_Å": 1.95, "in_the_perfect_film": "O at 2.11, 2.12, 2.17, 2.21, 2.21 and 2.34 Å; nearest metal Ga at 3.05 Å", "moved_from_there_Å": 0.08, "in_the_perfect_film_in_r²SCAN": {"C_Q_MHz": 123, "η": 0.15}, "C_Q_MHz": {"r²SCAN": 88, "LAK": 88, "HSE06": 92}, "η": {"r²SCAN": 0.48, "LAK": 0.5, "HSE06": 0.5}}], "other_atoms_within_4_Å": {"columns": "the atom (and its neighbours), its distance from the defect in Å, C_Q in MHz in the perfect film in r²SCAN, the same here in r²SCAN, LAK and HSE06, and η here in r²SCAN", "rows": ["In 9 (5 O and 1 H, was 6 O) 1.97 -95 -95 -95 -100 0.64", "In 24 (4 O, was 5 O) 2.53 174 263 259 277 0.98", "O 133 (In3Ga) 2.56 0.66 -1.87 -1.76 2.01 0.97", "O 153 (In4) 2.56 3.04 3.63 3.37 3.83 0.43", "In 15 (5 O, was 6 O) 2.56 -237 326 323 341 0.43", "O 100 (In4) 2.72 -3.12 -2.83 -2.71 -2.98 0.89", "O 115 (In2Ga2) 2.93 3.50 3.28 3.09 3.42 0.54", "O 112 (InGa2) 2.95 5.54 5.56 5.29 5.75 0.23", "O 131 (In2Ga) 3.06 -3.92 3.97 -3.70 4.17 0.98", "O 166 (In2Ga) 3.37 5.33 5.23 4.77 5.53 0.32", "O 108 (In3Ga) 3.43 -2.36 -2.27 -2.13 -2.42 0.46", "O 79 (In2Ga) 3.44 4.55 4.26 3.94 4.49 0.69", "Ga 50 (4 O) 3.60 10.0 8.5 8.5 8.8 0.78", "Ga 49 (4 O) 3.62 22.0 21.1 21.1 21.6 0.14", "In 5 (6 O) 3.85 -94 -95 -95 -100 0.76", "In 12 (5 O, was 6 O) 3.95 -180 -172 -170 -183 0.81", "O 159 (In2Ga) 3.99 5.73 5.77 5.36 6.02 0.40"]}, "run_times": ["r²SCAN ground state, with core levels and field gradients, in VASP, 2 runs (180 atoms): 545 to 686 s each on 16 vCPUs (AMD EPYC, Intel Xeon).", "LAK ground state, with core levels and field gradients, in VASP (180 atoms): 791 s on 16 vCPUs (AMD EPYC).", "HSE06 ground state, with core levels and field gradients, in VASP (180 atoms): 3,119 s on 16 vCPUs (AMD EPYC)."]}